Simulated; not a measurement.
{"formula": "C12H6MnN2O4", "space_group": "C2/c", "property": "Bader charges", "method": {"name": "r²SCAN+rVV10, with Bader's analysis of the density", "program": "our DFT code", "known_error": "In our tests on over 100 crystals, our DFT code's and VASP's mean charges of an element differed by 0.01 e in the median, and by about 0.3 e at most, in perchlorates, where our DFT code's match a calculation with all the electrons."}, "notes": ["Sites are numbered by element in the order of the structure's list, and are given only where an element's atoms differ by 0.05 e or more.", "A Bader charge is not an oxidation state: in a salt it's usually smaller, and in an alloy it also counts how the atoms share the space.", "Our own script averages the atoms' charges, and gives any maximum of the density on a bond between two like atoms of a non-metal or metalloid to those atoms.", "The remaining notes are on the crystal's structure and ground state.", "Without a U, the gap in r²SCAN+rVV10 of a compound with moments on an open d shell can be several times too narrow.", "r²SCAN+rVV10 can choose the wrong magnetic order, or give one to a crystal that really has none."], "structure": {"cell": {"a": 12.084, "b": 14.621, "c": 8.944, "beta": 132.87}, "sites": [["Mn", "4e", 0, 0.034, 0.25], ["C", "8f", 0.0604, 0.244, 0.249], ["C", "8f", 0.133, 0.3247, 0.2762], ["C", "8f", 0.1787, 0.0886, 0.7007], ["C", "8f", 0.2022, 0.1626, 0.209], ["C", "8f", 0.2274, 0.2587, 0.7782], ["C", "8f", 0.2405, 0.324, 0.2621], ["O", "8f", 0.1413, 0.0748, 0.7994], ["O", "8f", 0.1569, 0.0347, 0.5727], ["N", "8f", 0.0988, 0.163, 0.2233], ["H", "8f", 0.1104, 0.3882, 0.3131], ["H", "8f", 0.1462, 0.2621, 0.794], ["H", "8f", 0.2261, 0.0964, 0.1823]], "relaxed_in": "r²SCAN+rVV10", "starting_structure": "a measured one from the Crystallography Open Database"}, "values": {"mean_charges_e": {"Mn": 1.6, "C": 0.46, "O": -1.28, "N": -1.33, "H": 0.11}, "charges_of_unlike_sites_e": {"C1": 0.54, "C2": -0.02, "C3": 1.77, "C4": 0.53, "C5": -0.02, "C6": -0.03, "H1": 0.09, "H2": 0.09, "H3": 0.15}, "mean_basin_volumes_Å3": {"Mn": 10.4, "C": 9.2, "O": 16.2, "N": 13.2, "H": 6.1}}, "ground_state": {"method": "r²SCAN+rVV10", "program": "our DFT code", "energy_above_hull_meV_per_atom": 219, "magnetic_order": "antiferromagnetic"}, "notes_on_the_results": {"notes": ["The basins leave out 14% of the cell, where the density is under 0.001 electrons per bohr³."]}, "run_times": {"this_property": ["Our DFT code, r²SCAN+rVV10 single point with Bader charges (50 atoms, 75 k-points, spin-polarised): 2.2 min on 16 vCPUs (AMD EPYC)."]}}